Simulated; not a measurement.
{"material": "amorphous MgTiO₃ on GaN", "family": "amorphous insulators on GaN and silicon carbide", "design": {"channel": "GaN", "host": "Mg", "guest": "Ti", "share": 0.5, "nitrogen": 0}, "what": "one cell of amorphous MgTiO₃", "formula": "Mg23Ti23O69", "method": "Quenched from the melt with the learned potential PET-MAD, which also gave the vibrations, and relaxed with its cell in r²SCAN (our DFT code). The gap with vibrations is from one snapshot, so its difference from the gap at rest is noisy. A gap is at Γ. It passes over one filled level for every 20 anions, and up to as many empty ones that are spread over fewer than ten atoms. The optical permittivity is from r²SCAN in VASP.", "check_against_measurements": {"summary": "Barriers for holes were compared with 18 photoemission values from three groups, mostly of simple oxides on GaN. A change of insulator within one group's values was 0.63 eV off, against 1.03 eV for predicting no change, but among the metal oxides alone it was hardly better than predicting no change. Barriers for electrons failed the same check (1.6 eV off, no better than no change), and oxynitrides, the interface's own dipole and the other properties are unchecked.", "properties": {"barrier for holes": {"bar": "missed, with an error in a change of 0.63 eV, where 0.5 was allowed and predicting no change gives 1.03", "least_change_taken_as_resolved": "0.65 eV"}}, "failed": {"barrier for electrons": "an error in a change of 1.63 eV, against a bar of 0.50 and 1.60 for predicting no change"}}, "known_limit": "Against 12 measured cases on GaN and SiC, ten of this method's conduction edges were within about 0.8 eV, as often high as low. MgO's was about 3 eV too low, and that of an oxide of Al and Ti 1.5 eV too high. So a change in the barrier for electrons between insulators was no better than predicting none.", "caveats": ["By our own rule, a cell is partly crystallised if its cations' strongest Bragg peak is over half a perfect crystal's. Glassy ones have 0.15 to 0.4 of it, and some lie between.", "The hybrid's gaps of these glasses can miss those of real films by about 2 eV either way. Silica's is 9.9 eV against a measured 8.9 (Afanas'ev and Stesmans, 2000), and MgO's barriers on GaN are 2.3 eV for holes and 0.1 for electrons, against a measured 1.2 and 2.8 (Supardan and colleagues, 2019)."], "quench_ps": 14.7, "partly_crystallised": false, "density_g_cm3": 3.243, "optical_permittivity_zz": 3.655, "gap_ev": {"r2scan": 3.549, "hse06": 4.8, "dielectric_dependent_pbe0": 5.81, "dielectric_dependent_pbe0_with_vibrations": 5.37}, "cations": {"Mg": {"anions_around": 4.783, "median_bond_angstrom": 2.04}, "Ti": {"anions_around": 5.261, "median_bond_angstrom": 1.891}}, "largest_force_left_ev_angstrom": 0.016, "structure_from_learned_potential": {"lattice_angstrom": [[11.241, 0.0, 0.0], [0.0, 11.241, 0.0], [0.0, 0.0, 11.241]], "sites_fractional": [["O", 0.1768, 0.9679, 0.9336], ["Ti", 0.703, 0.3309, 0.0402], ["Ti", 0.8432, 0.4112, 0.4971], ["O", 0.3054, 0.2542, 0.2075], ["O", 0.9458, 0.0583, 0.3037], ["O", 0.9466, 0.3514, 0.7941], ["O", 0.5785, 0.6704, 0.5219], ["Mg", 0.4164, 0.9169, 0.2868], ["O", 0.1783, 0.4071, 0.2811], ["O", 0.9953, 0.8858, 0.7755], ["O", 0.5072, 0.1964, 0.7604], ["O", 0.5069, 0.6371, 0.0464], ["O", 0.8499, 0.2504, 0.4517], ["O", 0.6078, 0.9942, 0.9204], ["O", 0.3892, 0.1805, 0.5264], ["Ti", 0.6872, 0.9171, 0.2474], ["Ti", 0.6184, 0.5364, 0.5945], ["O", 0.8919, 0.6986, 0.3453], ["O", 0.9438, 0.6098, 0.785], ["Ti", 0.019, 0.9145, 0.9298], ["Mg", 0.767, 0.0585, 0.9163], ["Mg", 0.2272, 0.2526, 0.5447], ["Ti", 0.4023, 0.2015, 0.0821], ["Ti", 0.5097, 0.6679, 0.2056], ["Mg", 0.7793, 0.4248, 0.8194], ["O", 0.724, 0.3563, 0.2049], ["Mg", 0.3422, 0.6625, 0.996], ["Mg", 0.2235, 0.9694, 0.59], ["Mg", 0.4247, 0.7508, 0.494], ["O", 0.2137, 0.6336, 0.1154], ["O", 0.2284, 0.8356, 0.7019], ["O", 0.362, 0.6273, 0.5946], ["O", 0.7261, 0.0672, 0.2077], ["O", 0.5492, 0.8489, 0.1805], ["O", 0.7667, 0.3439, 0.6537], ["Mg", 0.7224, 0.6856, 0.4032], ["O", 0.3489, 0.2431, 0.9382], ["O", 0.4348, 0.5094, 0.2455], ["O", 0.199, 0.6949, 0.8833], ["Ti", 0.5093, 0.3081, 0.514], ["O", 0.0859, 0.193, 0.8899], ["Mg", 0.7003, 0.9116, 0.5577], ["O", 0.7827, 0.8192, 0.6755], ["O", 0.9807, 0.4765, 0.5683], ["Mg", 0.4977, 0.9201, 0.0269], ["O", 0.3978, 0.7326, 0.3181], ["O", 0.6192, 0.1855, 0.5264], ["O", 0.5018, 0.3084, 0.3455], ["Ti", 0.926, 0.7417, 0.1859], ["Mg", 0.6141, 0.189, 0.2641], ["Mg", 0.8882, 0.4374, 0.1868], ["Mg", 0.2515, 0.1205, 0.8534], ["O", 0.1904, 0.1226, 0.6772], ["O", 0.6533, 0.4305, 0.466], ["O", 0.9716, 0.5892, 0.1345], ["Ti", 0.0517, 0.4742, 0.7592], ["O", 0.7947, 0.2052, 0.0029], ["Mg", 0.23, 0.5304, 0.5298], ["Ti", 0.4803, 0.0497, 0.497], ["O", 0.5086, 0.4175, 0.64], ["O", 0.9744, 0.7277, 0.5813], ["Ti", 0.062, 0.2201, 0.7353], ["Ti", 0.3411, 0.3918, 0.3042], ["O", 0.1057, 0.2085, 0.4089], ["O", 0.3447, 0.8365, 0.0173], ["Ti", 0.9506, 0.1182, 0.453], ["Mg", 0.9425, 0.9075, 0.6086], ["O", 0.3935, 0.5151, 0.8418], ["O", 0.8325, 0.4289, 0.0026], ["O", 0.3226, 0.3925, 0.4698], ["O", 0.69, 0.5805, 0.7507], ["O", 0.0912, 0.4781, 0.9246], ["Ti", 0.5461, 0.0506, 0.7773], ["O", 0.898, 0.4745, 0.3617], ["Mg", 0.8856, 0.1198, 0.142], ["O", 0.3847, 0.9977, 0.8197], ["Ti", 0.3207, 0.6272, 0.7492], ["O", 0.6462, 0.6162, 0.2645], ["O", 0.0084, 0.7726, 0.0153], ["Ti", 0.1005, 0.9711, 0.308], ["O", 0.5563, 0.9733, 0.6244], ["O", 0.9116, 0.0063, 0.9993], ["O", 0.0488, 0.8309, 0.2436], ["Ti", 0.7705, 0.1839, 0.6209], ["O", 0.1391, 0.0856, 0.1894], ["Ti", 0.9859, 0.6149, 0.4549], ["O", 0.9932, 0.2844, 0.1552], ["O", 0.3694, 0.9272, 0.4867], ["Mg", 0.9814, 0.3199, 0.9715], ["O", 0.6896, 0.8557, 0.3963], ["Ti", 0.8299, 0.6711, 0.6826], ["O", 0.7874, 0.588, 0.5429], ["O", 0.4214, 0.7425, 0.8188], ["O", 0.8302, 0.0224, 0.5246], ["O", 0.6172, 0.4029, 0.9094], ["O", 0.1489, 0.3514, 0.6789], ["Mg", 0.4614, 0.3463, 0.8312], ["Mg", 0.6054, 0.4469, 0.2944], ["Ti", 0.3035, 0.86, 0.8499], ["Mg", 0.2454, 0.9635, 0.0983], ["O", 0.4006, 0.0438, 0.1094], ["Mg", 0.5605, 0.5738, 0.8898], ["O", 0.7927, 0.8256, 0.1615], ["O", 0.947, 0.1599, 0.6372], ["Ti", 0.1274, 0.2528, 0.2484], ["O", 0.531, 0.0411, 0.3438], ["O", 0.729, 0.0995, 0.7486], ["O", 0.0759, 0.9761, 0.4806], ["Ti", 0.0921, 0.6205, 0.014], ["Mg", 0.0855, 0.7335, 0.7329], ["O", 0.1648, 0.5801, 0.6877], ["O", 0.1385, 0.6298, 0.4115], ["Mg", 0.2187, 0.721, 0.2737], ["O", 0.2471, 0.9041, 0.2685], ["O", 0.5525, 0.2479, 0.1018]]}, "structure_after_r2scan": {"lattice_angstrom": [[11.428, -0.005, 0.258], [-0.005, 11.328, 0.089], [0.258, 0.089, 10.938]], "sites_fractional": [["O", 0.1743, 0.9663, 0.9299], ["Ti", 0.7018, 0.325, 0.0463], ["Ti", 0.841, 0.4131, 0.4995], ["O", 0.3195, 0.2383, 0.2265], ["O", 0.9552, 0.0788, 0.3], ["O", 0.9466, 0.3512, 0.7975], ["O", 0.5753, 0.6673, 0.5253], ["Mg", 0.4058, 0.919, 0.2867], ["O", 0.1905, 0.4024, 0.2503], ["O", 0.997, 0.889, 0.7696], ["O", 0.5155, 0.2019, 0.754], ["O", 0.5085, 0.6529, 0.0432], ["O", 0.8592, 0.2568, 0.4564], ["O", 0.5988, 0.9955, 0.9247], ["O", 0.3977, 0.1844, 0.5332], ["Ti", 0.6815, 0.9193, 0.2496], ["Ti", 0.6203, 0.5375, 0.5999], ["O", 0.8939, 0.7076, 0.3424], ["O", 0.9363, 0.61, 0.7871], ["Ti", 0.0182, 0.9172, 0.9263], ["Mg", 0.7602, 0.054, 0.9194], ["Mg", 0.2331, 0.2543, 0.542], ["Ti", 0.409, 0.1829, 0.0934], ["Ti", 0.5126, 0.6673, 0.2098], ["Mg", 0.7815, 0.4257, 0.8245], ["O", 0.7226, 0.3487, 0.2142], ["Mg", 0.3424, 0.6582, 0.9967], ["Mg", 0.2138, 0.9745, 0.5845], ["Mg", 0.4241, 0.7505, 0.5026], ["O", 0.2096, 0.633, 0.1166], ["O", 0.2231, 0.8402, 0.6942], ["O", 0.3543, 0.618, 0.5898], ["O", 0.7322, 0.066, 0.2135], ["O", 0.5472, 0.8462, 0.188], ["O", 0.7658, 0.3405, 0.662], ["Mg", 0.723, 0.6912, 0.4025], ["O", 0.3554, 0.231, 0.9481], ["O", 0.442, 0.5073, 0.2397], ["O", 0.2037, 0.6939, 0.8797], ["Ti", 0.5266, 0.2989, 0.5278], ["O", 0.091, 0.1998, 0.8944], ["Mg", 0.7042, 0.9255, 0.5633], ["O", 0.7826, 0.8218, 0.6747], ["O", 0.9735, 0.483, 0.5735], ["Mg", 0.4956, 0.9024, 0.0287], ["O", 0.3974, 0.7283, 0.3238], ["O", 0.6343, 0.1808, 0.5189], ["O", 0.507, 0.3136, 0.3597], ["Ti", 0.9192, 0.7495, 0.1753], ["Mg", 0.622, 0.1901, 0.2773], ["Mg", 0.8857, 0.4364, 0.1862], ["Mg", 0.2503, 0.1218, 0.8554], ["O", 0.19, 0.1267, 0.6744], ["O", 0.6649, 0.4307, 0.4714], ["O", 0.9657, 0.5926, 0.1324], ["Ti", 0.0426, 0.4777, 0.7507], ["O", 0.7899, 0.2019, 0.0007], ["Mg", 0.221, 0.5301, 0.5291], ["Ti", 0.4756, 0.0466, 0.4979], ["O", 0.5098, 0.4193, 0.6457], ["O", 0.9741, 0.7285, 0.5794], ["Ti", 0.0629, 0.2239, 0.7369], ["Ti", 0.3455, 0.3878, 0.3006], ["O", 0.112, 0.2162, 0.4098], ["O", 0.3432, 0.8317, 0.0065], ["Ti", 0.9606, 0.1256, 0.4535], ["Mg", 0.9409, 0.9056, 0.6027], ["O", 0.396, 0.5177, 0.8559], ["O", 0.83, 0.4253, 0.0069], ["O", 0.3047, 0.3967, 0.4607], ["O", 0.6888, 0.5792, 0.7562], ["O", 0.0864, 0.4818, 0.9229], ["Ti", 0.5427, 0.0533, 0.7786], ["O", 0.902, 0.48, 0.3604], ["Mg", 0.8866, 0.123, 0.1384], ["O", 0.3821, 0.0011, 0.8114], ["Ti", 0.3189, 0.62, 0.7512], ["O", 0.6471, 0.6161, 0.2674], ["O", 0.0058, 0.7692, 0.0026], ["Ti", 0.0974, 0.973, 0.2979], ["O", 0.5517, 0.9722, 0.624], ["O", 0.9073, 0.0065, 0.9954], ["O", 0.0234, 0.8641, 0.2141], ["Ti", 0.778, 0.1825, 0.6244], ["O", 0.1537, 0.086, 0.1836], ["Ti", 0.9813, 0.6166, 0.4498], ["O", 0.9966, 0.2857, 0.1536], ["O", 0.3645, 0.9304, 0.4833], ["Mg", 0.9888, 0.3293, 0.9732], ["O", 0.6915, 0.8599, 0.4022], ["Ti", 0.8282, 0.6741, 0.6835], ["O", 0.7872, 0.5943, 0.5422], ["O", 0.4161, 0.7438, 0.794], ["O", 0.837, 0.0287, 0.5238], ["O", 0.6163, 0.3997, 0.9185], ["O", 0.1449, 0.3553, 0.6713], ["Mg", 0.4649, 0.3447, 0.8399], ["Mg", 0.6072, 0.4487, 0.3015], ["Ti", 0.3035, 0.8589, 0.8374], ["Mg", 0.2449, 0.9528, 0.0924], ["O", 0.3992, 0.025, 0.1203], ["Mg", 0.5634, 0.5676, 0.8972], ["O", 0.7821, 0.8219, 0.1571], ["O", 0.9463, 0.1608, 0.6472], ["Ti", 0.1326, 0.2525, 0.2425], ["O", 0.5312, 0.039, 0.3415], ["O", 0.7243, 0.0855, 0.7451], ["O", 0.0729, 0.9796, 0.4775], ["Ti", 0.0911, 0.6192, 0.014], ["Mg", 0.0841, 0.7357, 0.7303], ["O", 0.1606, 0.5824, 0.6909], ["O", 0.1342, 0.6255, 0.4069], ["Mg", 0.2297, 0.7085, 0.2762], ["O", 0.2355, 0.8864, 0.2674], ["O", 0.555, 0.234, 0.1109]]}, "run_times": ["r²SCAN and HSE06 on the channel's crystal in our DFT code (4 atoms): 11 s on 16 vCPUs (Intel Xeon).", "melt, quench and vibrations of the glass with PET-MAD, 6 runs (115 atoms): 2,374 to 3,459 s each on 4 vCPUs (AMD EPYC).", "r²SCAN relaxation of the glass in our DFT code, 6 runs (115 atoms): 113 to 442 s each on 16 vCPUs (AMD EPYC, Intel Xeon).", "levels of the glass in our DFT code, once with HSE06 and twice with dielectric-dependent PBE0, 6 runs (115 atoms): 313 to 863 s each on 16 vCPUs (AMD EPYC, Intel Xeon).", "melt and quench of the insulator on the channel with PET-MAD, 10 runs (297 atoms): 1,488 to 5,029 s each on 16 vCPUs (AMD EPYC, Intel Xeon).", "r²SCAN relaxation of the stack in our DFT code, 10 runs (387 atoms): 340 to 1,315 s each on 16 vCPUs (AMD EPYC, Intel Xeon)."]}